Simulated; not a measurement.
{"material": "amorphous Nb₂O₅ on SiGe₃", "family": "amorphous insulators on silicon, germanium and other cubic channels", "design": {"channel": "SiGe3", "host": "Nb", "guest": null, "share": 0.2, "nitrogen": 0}, "what": "one periodic stack of amorphous Nb₂O₅ and SiGe₃(001), with two interfaces", "formula": "Nb34Ge64O101Si24", "method": "A stack is periodic, with two abrupt interfaces on SiGe₃(001), and has no native oxide, interlayer, hydrogen or fixed charge. The insulator has just enough extra anions to take the electrons of the faces' cut bonds. The channel is an unstrained, ordered cell of eight atoms, and not a random alloy. The insulator was melted and quenched between the faces by the learned potential PET-MAD, with every mass set to 25 u, under restraints that keep the channel whole, its back bonds free of anions, the anions apart and the film unpolarised. Then r²SCAN relaxed it for up to about eight steps at one k-point, with the channel's inner planes held, and lined up the two sides by the potentials at their atoms. The insulator's edges are medians over 6 cells of the glass alone, which PET-MAD quenched and r²SCAN relaxed. They are from PBE0 with 1/ε∞ of exact exchange, in one snapshot of PET-MAD's zero-point and 300 K vibrations. The channel's edges are HSE06's at r²SCAN's lattice, with the valence edge raised as spin–orbit coupling raises r²SCAN's. The code is our DFT code, but for the channel's lattice and spin–orbit shift and the glass's ε∞, which are VASP's.", "check_against_measurements": {"summary": "This method failed its check, against internal photoemission from one group on 12 channels and photoemission from seven groups on silicon. Between channels, a change in the insulator's conduction edge over the channel's valence edge was 0.68 eV off (root mean square), where 0.5 was allowed and predicting no change gives 0.70. A change of insulator was 0.69 eV off for electrons, against 0.64, and 0.87 for holes, against 0.92. Without silica, both were about twice as far off as predicting no change. Against internal photoemission, the conduction edges of insulators other than silica lay 0.5 eV too low on silicon, on average, and 0.5 eV too high on germanium. Barriers for holes were 0.7 eV too high on average, and Al₂O₃'s and HfO₂'s on silicon 0.9 to 2.3 eV too high. Nine of the alloy channels weren't compared, SiGe among them. The channel's gap, which the barrier for electrons subtracts, is unchecked, as are the density, the permittivity and the bonds.", "properties": {}}, "caveats": ["The potential feels no long-range field, and it sets where the ions near the interface end up, and so the interface's dipole. Melting eight pairs again in r²SCAN moved their mean barriers by up to 0.7 eV, and the standard errors leave that out.", "A stack has a gap if r²SCAN gives it over 0.3 eV at its one k-point. The others are averaged in, and the mean is unsound if they are the majority.", "By our own rule, a cell is partly crystallised if its cations' strongest Bragg peak is over half a perfect crystal's. Glassy ones have 0.15 to 0.4 of it, and some lie between.", "The hybrid's gaps of these glasses can miss those of real films by about 2 eV either way. Silica's is 9.9 eV against a measured 8.9 (Afanas'ev and Stesmans, 2000)."], "this_stack": {"electron_barrier_ev": null, "hole_barrier_ev": null, "r2scan_gap_at_one_k_point_ev": 0.025}, "mean_of_all_stacks": {"electron_barrier_ev": null, "hole_barrier_ev": null, "percent_with_a_gap": 30.0}, "partly_crystallised": false, "strongest_bragg_peak_of_the_cations": 0.275, "mean_atom_of_the_channel_faces": {"bonds_to_insulator_anions": 2.125, "bonds_to_insulator_cations": 0.0, "bonds_along_the_face": 0.0, "share_with_under_four_bonds": 0.0}, "largest_force_left_ev_angstrom": 0.326, "quench_ps": 13.8, "structure_from_learned_potential": {"lattice_angstrom": [[11.229, 0.0, 0.0], [0.0, 11.229, 0.0], [0.0, 0.0, 39.3]], "sites_fractional": [["Ge", 0.9698, 0.9717, 0.3612], ["Ge", 0.242, 0.2354, 0.3534], ["Ge", 0.9946, 0.5009, 0.35], ["Ge", 0.2007, 0.7073, 0.36], ["Ge", 0.4988, 0.0123, 0.3508], ["Ge", 0.7856, 0.3007, 0.3615], ["Ge", 0.5361, 0.5283, 0.3571], ["Ge", 0.7371, 0.7565, 0.3607], ["Ge", 0.3626, 0.1188, 0.3148], ["Ge", 0.3671, 0.6183, 0.3251], ["Ge", 0.8706, 0.13, 0.3268], ["Ge", 0.8585, 0.6307, 0.3207], ["Si", 0.127, 0.3749, 0.319], ["Si", 0.119, 0.8711, 0.3242], ["Si", 0.6377, 0.3852, 0.3204], ["Si", 0.628, 0.8783, 0.3207], ["Si", 0.2391, 0.9876, 0.2853], ["Si", 0.2516, 0.498, 0.286], ["Si", 0.7508, 0.0036, 0.2875], ["Si", 0.7505, 0.5012, 0.2841], ["Ge", 0.9986, 0.2462, 0.2872], ["Ge", 0.9967, 0.7506, 0.287], ["Ge", 0.5037, 0.2544, 0.2866], ["Ge", 0.4957, 0.7502, 0.2881], ["Ge", 0.1264, 0.1236, 0.25], ["Ge", 0.3736, 0.3764, 0.25], ["Ge", 0.1264, 0.6236, 0.25], ["Ge", 0.3736, 0.8764, 0.25], ["Ge", 0.6264, 0.1236, 0.25], ["Ge", 0.8736, 0.3764, 0.25], ["Ge", 0.6264, 0.6236, 0.25], ["Ge", 0.8736, 0.8764, 0.25], ["Ge", 0.0014, 0.9986, 0.2135], ["Ge", 0.2486, 0.2514, 0.2135], ["Ge", 0.0014, 0.4986, 0.2135], ["Ge", 0.2486, 0.7514, 0.2135], ["Ge", 0.5014, 0.9986, 0.2135], ["Ge", 0.7486, 0.2514, 0.2135], ["Ge", 0.5014, 0.4986, 0.2135], ["Ge", 0.7486, 0.7514, 0.2135], ["Ge", 0.3736, 0.1236, 0.1778], ["Ge", 0.3736, 0.6236, 0.1778], ["Ge", 0.8736, 0.1236, 0.1778], ["Ge", 0.8736, 0.6236, 0.1778], ["Si", 0.1264, 0.3764, 0.1778], ["Si", 0.1264, 0.8764, 0.1778], ["Si", 0.6264, 0.3764, 0.1778], ["Si", 0.6264, 0.8764, 0.1778], ["Si", 0.2486, 0.9986, 0.1429], ["Si", 0.2486, 0.4986, 0.1429], ["Si", 0.7486, 0.9986, 0.1429], ["Si", 0.7486, 0.4986, 0.1429], ["Ge", 0.0014, 0.2514, 0.1429], ["Ge", 0.0014, 0.7514, 0.1429], ["Ge", 0.5014, 0.2514, 0.1429], ["Ge", 0.5014, 0.7514, 0.1429], ["Ge", 0.1264, 0.1236, 0.1071], ["Ge", 0.3736, 0.3764, 0.1071], ["Ge", 0.1264, 0.6236, 0.1071], ["Ge", 0.3736, 0.8764, 0.1071], ["Ge", 0.6264, 0.1236, 0.1071], ["Ge", 0.8736, 0.3764, 0.1071], ["Ge", 0.6264, 0.6236, 0.1071], ["Ge", 0.8736, 0.8764, 0.1071], ["Ge", 0.0022, 0.9938, 0.071], ["Ge", 0.2472, 0.2519, 0.0711], ["Ge", 0.0051, 0.4987, 0.0693], ["Ge", 0.2503, 0.7512, 0.0686], ["Ge", 0.4996, 0.9992, 0.0688], ["Ge", 0.7478, 0.2548, 0.0715], ["Ge", 0.4949, 0.5111, 0.0724], ["Ge", 0.744, 0.7559, 0.071], ["Ge", 0.3622, 0.1213, 0.0345], ["Ge", 0.3646, 0.6135, 0.0323], ["Ge", 0.8654, 0.1168, 0.0391], ["Ge", 0.8655, 0.6202, 0.0376], ["Si", 0.1354, 0.3772, 0.0333], ["Si", 0.1219, 0.8721, 0.0327], ["Si", 0.6297, 0.3942, 0.0404], ["Si", 0.6267, 0.879, 0.0327], ["Si", 0.215, 0.0201, 0.9984], ["Si", 0.2601, 0.4315, 0.9861], ["Si", 0.77, 0.9896, 0.9993], ["Si", 0.7325, 0.5175, 0.0004], ["Ge", 0.0112, 0.2251, 0.0076], ["Ge", 0.9599, 0.7634, 0.9994], ["Ge", 0.4837, 0.2843, 0.0118], ["Ge", 0.5136, 0.7332, 0.9985], ["O", 0.2542, 0.4396, 0.7726], ["O", 0.2646, 0.958, 0.9639], ["Nb", 0.1555, 0.6206, 0.9299], ["Nb", 0.0218, 0.7201, 0.718], ["O", 0.3581, 0.5391, 0.7172], ["O", 0.0969, 0.5956, 0.3728], ["O", 0.2722, 0.0134, 0.4415], ["O", 0.9543, 0.9752, 0.4065], ["Nb", 0.2787, 0.1756, 0.4258], ["O", 0.2286, 0.5658, 0.9722], ["O", 0.2751, 0.4846, 0.8428], ["O", 0.0627, 0.6111, 0.886], ["O", 0.6276, 0.6945, 0.7857], ["O", 0.4715, 0.4191, 0.8895], ["O", 0.7059, 0.2822, 0.4008], ["O", 0.735, 0.0088, 0.8242], ["O", 0.1753, 0.856, 0.806], ["O", 0.0193, 0.8836, 0.7269], ["O", 0.1098, 0.7783, 0.9431], ["O", 0.2023, 0.2616, 0.4537], ["Nb", 0.3407, 0.3301, 0.9155], ["O", 0.6727, 0.4076, 0.8406], ["Nb", 0.8072, 0.8162, 0.5251], ["O", 0.0094, 0.1547, 0.7286], ["Nb", 0.9256, 0.3758, 0.9349], ["O", 0.7884, 0.1648, 0.7676], ["O", 0.9519, 0.7891, 0.8387], ["O", 0.9031, 0.3991, 0.3742], ["O", 0.133, 0.0396, 0.9121], ["O", 0.9627, 0.9969, 0.6186], ["O", 0.3549, 0.9179, 0.8923], ["O", 0.5942, 0.2215, 0.9845], ["O", 0.7233, 0.5352, 0.6698], ["O", 0.2031, 0.7736, 0.7437], ["O", 0.0368, 0.4895, 0.9411], ["O", 0.7975, 0.4771, 0.9647], ["O", 0.8289, 0.6683, 0.8911], ["O", 0.8893, 0.6912, 0.6937], ["O", 0.6715, 0.7954, 0.6949], ["O", 0.2846, 0.9933, 0.6453], ["O", 0.8241, 0.8876, 0.4811], ["O", 0.4578, 0.2086, 0.4372], ["O", 0.9584, 0.0632, 0.8637], ["O", 0.2463, 0.7609, 0.4001], ["Nb", 0.9383, 0.6397, 0.8572], ["Nb", 0.1321, 0.9278, 0.7638], ["O", 0.6293, 0.719, 0.6255], ["O", 0.5874, 0.8659, 0.8717], ["Nb", 0.2089, 0.8993, 0.9204], ["O", 0.277, 0.4996, 0.9086], ["O", 0.2364, 0.3375, 0.9547], ["Nb", 0.7596, 0.6568, 0.9366], ["O", 0.0342, 0.5228, 0.8212], ["O", 0.1386, 0.8073, 0.6138], ["Nb", 0.6093, 0.1467, 0.9422], ["Nb", 0.7427, 0.7011, 0.6614], ["O", 0.6178, 0.6487, 0.3725], ["Nb", 0.5298, 0.849, 0.912], ["O", 0.4881, 0.6758, 0.9033], ["O", 0.4143, 0.8471, 0.5957], ["Nb", 0.534, 0.2723, 0.4001], ["O", 0.4034, 0.4072, 0.992], ["Nb", 0.293, 0.8526, 0.6299], ["O", 0.7634, 0.4649, 0.7644], ["O", 0.6832, 0.7984, 0.9342], ["O", 0.5314, 0.0112, 0.9299], ["O", 0.4345, 0.8089, 0.4524], ["Nb", 0.9056, 0.252, 0.7441], ["Nb", 0.6572, 0.4024, 0.8877], ["O", 0.3785, 0.2478, 0.7484], ["Nb", 0.3462, 0.8742, 0.4223], ["O", 0.6623, 0.8424, 0.5512], ["O", 0.8321, 0.4146, 0.8959], ["Nb", 0.9743, 0.8547, 0.6048], ["O", 0.51, 0.4575, 0.7825], ["O", 0.6536, 0.9202, 0.7571], ["Nb", 0.6765, 0.0551, 0.7865], ["Nb", 0.8733, 0.854, 0.4333], ["O", 0.1443, 0.6534, 0.692], ["Nb", 0.0965, 0.1706, 0.8767], ["O", 0.8134, 0.579, 0.8212], ["O", 0.635, 0.605, 0.7276], ["O", 0.4523, 0.2309, 0.9338], ["O", 0.9766, 0.6323, 0.7579], ["O", 0.879, 0.8484, 0.3508], ["O", 0.9716, 0.7393, 0.4362], ["Nb", 0.6944, 0.4573, 0.7138], ["O", 0.1696, 0.1512, 0.3857], ["O", 0.8161, 0.6666, 0.52], ["Nb", 0.3827, 0.5966, 0.8781], ["O", 0.4411, 0.773, 0.7346], ["O", 0.4383, 0.9398, 0.3867], ["Nb", 0.6236, 0.5447, 0.8101], ["O", 0.1419, 0.8589, 0.8709], ["O", 0.9214, 0.2741, 0.973], ["O", 0.1708, 0.0524, 0.8425], ["O", 0.0124, 0.2586, 0.9094], ["O", 0.8631, 0.7614, 0.6309], ["O", 0.9899, 0.3652, 0.7739], ["O", 0.6555, 0.5365, 0.9152], ["Nb", 0.6025, 0.7666, 0.7415], ["O", 0.9312, 0.8551, 0.5575], ["O", 0.6719, 0.2458, 0.9074], ["O", 0.8254, 0.3405, 0.7095], ["O", 0.5589, 0.1463, 0.3682], ["O", 0.0024, 0.9875, 0.7904], ["O", 0.115, 0.1198, 0.9897], ["O", 0.463, 0.7943, 0.9614], ["Nb", 0.9111, 0.5129, 0.7844], ["O", 0.5542, 0.3798, 0.7167], ["Nb", 0.4018, 0.4095, 0.7491], ["O", 0.246, 0.0451, 0.7601], ["O", 0.9002, 0.6956, 0.9602], ["O", 0.8764, 0.8961, 0.9932], ["Nb", 0.3621, 0.1354, 0.789], ["O", 0.0866, 0.2913, 0.842], ["Nb", 0.0305, 0.9481, 0.8377], ["O", 0.2913, 0.2523, 0.8125], ["O", 0.5218, 0.5856, 0.8423], ["O", 0.271, 0.711, 0.9059], ["O", 0.636, 0.9717, 0.6145], ["Nb", 0.5869, 0.8463, 0.5949], ["O", 0.3531, 0.2774, 0.3845], ["O", 0.5318, 0.1447, 0.792], ["Nb", 0.178, 0.405, 0.8164], ["O", 0.5149, 0.4391, 0.3943], ["O", 0.2578, 0.2331, 0.887], ["O", 0.3469, 0.7556, 0.6685], ["Nb", 0.2956, 0.8831, 0.845], ["O", 0.3496, 0.7301, 0.8441], ["O", 0.7358, 0.0552, 0.9637], ["O", 0.3814, 0.9885, 0.8162], ["O", 0.7488, 0.8031, 0.4047], ["Nb", 0.3041, 0.6942, 0.7108], ["O", 0.6492, 0.6291, 0.9843]]}, "structure_after_r2scan": {"lattice_angstrom": [[11.229, 0.0, 0.0], [0.0, 11.229, 0.0], [0.0, 0.0, 39.3]], "sites_fractional": [["Ge", 0.9712, 0.9713, 0.3576], ["Ge", 0.2462, 0.2332, 0.3529], ["Ge", 0.0008, 0.4998, 0.3494], ["Ge", 0.2062, 0.7082, 0.3589], ["Ge", 0.504, 0.0131, 0.3513], ["Ge", 0.7878, 0.3052, 0.3609], ["Ge", 0.5365, 0.5256, 0.3558], ["Ge", 0.7441, 0.75, 0.3575], ["Ge", 0.3653, 0.1156, 0.3151], ["Ge", 0.3691, 0.6178, 0.3244], ["Ge", 0.8735, 0.135, 0.3265], ["Ge", 0.8656, 0.6263, 0.3192], ["Si", 0.1325, 0.3736, 0.3191], ["Si", 0.1224, 0.8693, 0.3234], ["Si", 0.6382, 0.384, 0.3198], ["Si", 0.6291, 0.8784, 0.3208], ["Si", 0.2402, 0.9879, 0.2847], ["Si", 0.2532, 0.4988, 0.2856], ["Si", 0.7519, 0.0048, 0.2877], ["Si", 0.7511, 0.501, 0.2837], ["Ge", 0.0008, 0.2488, 0.2868], ["Ge", 0.9989, 0.7514, 0.2861], ["Ge", 0.5044, 0.2538, 0.2863], ["Ge", 0.4964, 0.7516, 0.2879], ["Ge", 0.1264, 0.1236, 0.25], ["Ge", 0.3736, 0.3764, 0.25], ["Ge", 0.1264, 0.6236, 0.25], ["Ge", 0.3736, 0.8764, 0.25], ["Ge", 0.6264, 0.1236, 0.25], ["Ge", 0.8736, 0.3764, 0.25], ["Ge", 0.6264, 0.6236, 0.25], ["Ge", 0.8736, 0.8764, 0.25], ["Ge", 0.0014, 0.9986, 0.2135], ["Ge", 0.2486, 0.2514, 0.2135], ["Ge", 0.0014, 0.4986, 0.2135], ["Ge", 0.2486, 0.7514, 0.2135], ["Ge", 0.5014, 0.9986, 0.2135], ["Ge", 0.7486, 0.2514, 0.2135], ["Ge", 0.5014, 0.4986, 0.2135], ["Ge", 0.7486, 0.7514, 0.2135], ["Ge", 0.3736, 0.1236, 0.1778], ["Ge", 0.3736, 0.6236, 0.1778], ["Ge", 0.8736, 0.1236, 0.1778], ["Ge", 0.8736, 0.6236, 0.1778], ["Si", 0.1264, 0.3764, 0.1778], ["Si", 0.1264, 0.8764, 0.1778], ["Si", 0.6264, 0.3764, 0.1778], ["Si", 0.6264, 0.8764, 0.1778], ["Si", 0.2486, 0.9986, 0.1429], ["Si", 0.2486, 0.4986, 0.1429], ["Si", 0.7486, 0.9986, 0.1429], ["Si", 0.7486, 0.4986, 0.1429], ["Ge", 0.0014, 0.2514, 0.1429], ["Ge", 0.0014, 0.7514, 0.1429], ["Ge", 0.5014, 0.2514, 0.1429], ["Ge", 0.5014, 0.7514, 0.1429], ["Ge", 0.1264, 0.1236, 0.1071], ["Ge", 0.3736, 0.3764, 0.1071], ["Ge", 0.1264, 0.6236, 0.1071], ["Ge", 0.3736, 0.8764, 0.1071], ["Ge", 0.6264, 0.1236, 0.1071], ["Ge", 0.8736, 0.3764, 0.1071], ["Ge", 0.6264, 0.6236, 0.1071], ["Ge", 0.8736, 0.8764, 0.1071], ["Ge", 0.0005, 0.9927, 0.0709], ["Ge", 0.2535, 0.2472, 0.0704], ["Ge", 0.0057, 0.4978, 0.0702], ["Ge", 0.2524, 0.7464, 0.0682], ["Ge", 0.501, 0.9987, 0.0682], ["Ge", 0.7476, 0.2533, 0.0715], ["Ge", 0.4958, 0.5082, 0.0721], ["Ge", 0.7446, 0.7547, 0.071], ["Ge", 0.37, 0.1211, 0.0306], ["Ge", 0.3628, 0.6038, 0.031], ["Ge", 0.8621, 0.114, 0.038], ["Ge", 0.8688, 0.6213, 0.0373], ["Si", 0.1344, 0.3734, 0.0348], ["Si", 0.1222, 0.8696, 0.0327], ["Si", 0.6276, 0.3903, 0.0392], ["Si", 0.6241, 0.8728, 0.0318], ["Si", 0.2163, 0.0142, 0.9981], ["Si", 0.2547, 0.4462, 0.9894], ["Si", 0.7627, 0.9857, 0.9988], ["Si", 0.7344, 0.5166, 0.0019], ["Ge", 0.0186, 0.2176, 0.0093], ["Ge", 0.9545, 0.7695, 0.9986], ["Ge", 0.4852, 0.2915, 0.0054], ["Ge", 0.513, 0.7224, 0.998], ["O", 0.2759, 0.4335, 0.771], ["O", 0.2565, 0.945, 0.963], ["Nb", 0.1415, 0.6152, 0.929], ["Nb", 0.0485, 0.7026, 0.7166], ["O", 0.3773, 0.5206, 0.7121], ["O", 0.097, 0.6015, 0.3717], ["O", 0.2779, 0.0124, 0.4412], ["O", 0.9662, 0.9626, 0.4029], ["Nb", 0.286, 0.1746, 0.4256], ["O", 0.2035, 0.5721, 0.9721], ["O", 0.2635, 0.4709, 0.8412], ["O", 0.0702, 0.6231, 0.8788], ["O", 0.618, 0.6832, 0.7855], ["O", 0.4585, 0.3877, 0.8975], ["O", 0.7094, 0.2866, 0.4001], ["O", 0.7445, 0.9962, 0.8192], ["O", 0.1482, 0.8685, 0.7994], ["O", 0.0184, 0.8664, 0.7303], ["O", 0.0905, 0.7765, 0.9402], ["O", 0.2098, 0.262, 0.4532], ["Nb", 0.3232, 0.3204, 0.9233], ["O", 0.6569, 0.4222, 0.8469], ["Nb", 0.8271, 0.7913, 0.5193], ["O", 0.0319, 0.1256, 0.7346], ["Nb", 0.9183, 0.3649, 0.9369], ["O", 0.7979, 0.1526, 0.7622], ["O", 0.9282, 0.7881, 0.8376], ["O", 0.9055, 0.403, 0.3738], ["O", 0.125, 0.0377, 0.9114], ["O", 0.9781, 0.9924, 0.6133], ["O", 0.3378, 0.9177, 0.8882], ["O", 0.5908, 0.2543, 0.973], ["O", 0.7587, 0.5221, 0.6693], ["O", 0.2238, 0.7718, 0.7333], ["O", 0.0111, 0.5016, 0.9325], ["O", 0.8014, 0.4717, 0.967], ["O", 0.8313, 0.6227, 0.8897], ["O", 0.9271, 0.6929, 0.6872], ["O", 0.6917, 0.7659, 0.6902], ["O", 0.3131, 0.9864, 0.6315], ["O", 0.8368, 0.8697, 0.4767], ["O", 0.4641, 0.2083, 0.4365], ["O", 0.9484, 0.0597, 0.8649], ["O", 0.2575, 0.7623, 0.3982], ["Nb", 0.9367, 0.6315, 0.8539], ["Nb", 0.103, 0.961, 0.7616], ["O", 0.6552, 0.6867, 0.6211], ["O", 0.5768, 0.8666, 0.8709], ["Nb", 0.1958, 0.894, 0.9199], ["O", 0.2621, 0.5041, 0.9077], ["O", 0.2066, 0.3516, 0.9579], ["Nb", 0.7556, 0.6417, 0.936], ["O", 0.0268, 0.5073, 0.821], ["O", 0.1538, 0.802, 0.6065], ["Nb", 0.5811, 0.1307, 0.9404], ["Nb", 0.7705, 0.6845, 0.6565], ["O", 0.622, 0.646, 0.369], ["Nb", 0.5176, 0.8321, 0.9103], ["O", 0.4725, 0.663, 0.8947], ["O", 0.434, 0.808, 0.5899], ["Nb", 0.5376, 0.2738, 0.3992], ["O", 0.3969, 0.4029, 0.9818], ["Nb", 0.3102, 0.8391, 0.6217], ["O", 0.8015, 0.4007, 0.7619], ["O", 0.6778, 0.779, 0.9275], ["O", 0.5088, 0.984, 0.9327], ["O", 0.4376, 0.8062, 0.4531], ["Nb", 0.9263, 0.2404, 0.7449], ["Nb", 0.6289, 0.3842, 0.8925], ["O", 0.3937, 0.242, 0.7423], ["Nb", 0.3534, 0.8738, 0.4224], ["O", 0.6791, 0.796, 0.5453], ["O", 0.7934, 0.3531, 0.9065], ["Nb", 0.9896, 0.8501, 0.5989], ["O", 0.5319, 0.4406, 0.7796], ["O", 0.685, 0.8933, 0.7523], ["Nb", 0.6917, 0.0351, 0.78], ["Nb", 0.8979, 0.8376, 0.4304], ["O", 0.1637, 0.6154, 0.6922], ["Nb", 0.0924, 0.1672, 0.8768], ["O", 0.8092, 0.5664, 0.8149], ["O", 0.7267, 0.5931, 0.7336], ["O", 0.4098, 0.1941, 0.9396], ["O", 0.9882, 0.6091, 0.7532], ["O", 0.8611, 0.8695, 0.3445], ["O", 0.0095, 0.7367, 0.4359], ["Nb", 0.7368, 0.4393, 0.7125], ["O", 0.1746, 0.1515, 0.3857], ["O", 0.8556, 0.6448, 0.5126], ["Nb", 0.3437, 0.6075, 0.873], ["O", 0.4766, 0.7363, 0.7276], ["O", 0.4519, 0.944, 0.3889], ["Nb", 0.6061, 0.5386, 0.8121], ["O", 0.1201, 0.8599, 0.8687], ["O", 0.9311, 0.2648, 0.9735], ["O", 0.1597, 0.0467, 0.8414], ["O", 0.0089, 0.2637, 0.907], ["O", 0.8827, 0.7543, 0.625], ["O", 0.0203, 0.3504, 0.7736], ["O", 0.6426, 0.5207, 0.9184], ["Nb", 0.6343, 0.7391, 0.7396], ["O", 0.9418, 0.8458, 0.5525], ["O", 0.6219, 0.2067, 0.9007], ["O", 0.8639, 0.3165, 0.7059], ["O", 0.5677, 0.1479, 0.3672], ["O", 0.9835, 0.0153, 0.7919], ["O", 0.1177, 0.1143, 0.9887], ["O", 0.4641, 0.7618, 0.9581], ["Nb", 0.9179, 0.4984, 0.7826], ["O", 0.5898, 0.3836, 0.7149], ["Nb", 0.4135, 0.4029, 0.746], ["O", 0.2531, 0.0376, 0.7549], ["O", 0.8869, 0.6952, 0.9604], ["O", 0.8754, 0.9025, 0.989], ["Nb", 0.3669, 0.1224, 0.7818], ["O", 0.0876, 0.2761, 0.8389], ["Nb", 0.0069, 0.9449, 0.8372], ["O", 0.2913, 0.2383, 0.8058], ["O", 0.4793, 0.5766, 0.8359], ["O", 0.2592, 0.72, 0.9061], ["O", 0.655, 0.9354, 0.6066], ["Nb", 0.6057, 0.8064, 0.5886], ["O", 0.3599, 0.2746, 0.3833], ["O", 0.5388, 0.1071, 0.7824], ["Nb", 0.1778, 0.3849, 0.8124], ["O", 0.5156, 0.4409, 0.3938], ["O", 0.2444, 0.238, 0.8896], ["O", 0.3492, 0.7527, 0.6635], ["Nb", 0.2737, 0.8973, 0.8433], ["O", 0.3047, 0.7318, 0.8406], ["O", 0.7104, 0.0512, 0.9651], ["O", 0.3688, 0.9876, 0.8136], ["O", 0.783, 0.7703, 0.4016], ["Nb", 0.3214, 0.6817, 0.7057], ["O", 0.6508, 0.6235, 0.984]]}, "definitions": "The barrier for holes is the channel's valence edge less the insulator's, and that for electrons is the insulator's conduction edge less the channel's. By our own rule, the glass's valence edge passes over one filled level for every 20 anions, which in oxides usually puts it 0.2 to 0.7 eV under the highest, and with nitrogen can put it further. Its conduction edge passes over up to as many empty levels that are spread over fewer than ten atoms.", "notes_on_the_results": {"why_null": "Most of this design's stacks have no gap, so charge can cross their interfaces and pin the line-up. The mean barriers are left null, as are those of each stack with no gap."}, "run_times": ["r²SCAN and HSE06 on the channel's crystal in our DFT code (8 atoms): 227 s on 16 vCPUs (AMD EPYC).", "melt, quench and vibrations of the glass with PET-MAD, 6 runs (98 atoms): 1,696 to 1,790 s each on 4 vCPUs (Intel Xeon).", "r²SCAN relaxation of the glass in our DFT code, 6 runs (98 atoms): 217 to 749 s each on 16 vCPUs (AMD EPYC, Intel Xeon).", "levels of the glass in our DFT code, once with HSE06 and twice with dielectric-dependent PBE0, 6 runs (98 atoms): 242 to 459 s each on 16 vCPUs (AMD EPYC).", "melt and quench of the insulator on the channel with PET-MAD, 10 runs (223 atoms): 656 to 1,384 s each on 16 vCPUs (AMD EPYC, Intel Xeon).", "r²SCAN relaxation of the stack in our DFT code, 10 runs (223 atoms): 254 to 726 s each on 16 vCPUs (AMD EPYC, Intel Xeon)."]}